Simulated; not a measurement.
{"formula": "K3InBi2", "space_group": "Ibam", "property": "orbital make-up of the electronic states", "method": {"name": "r²SCAN+rVV10, with Löwdin's projections of the states", "program": "our DFT code", "known_error": "In our tests on 61 crystals, our DFT code and VASP agreed within 0.05 eV on a centre and 1 point on a share nine times in ten, but another choice of orbitals often changes a share by 10 to 60% of itself, and typically moves a centre by 0.1 eV, or by 0.3 for an early metal's d and 0.7 for a metal's p."}, "notes": ["Our DFT code projects the states on free atoms' orbitals, made orthogonal by Löwdin's method, and our own script averages over energy, so counts and shares are approximate.", "A shell's centre is the mean energy of the middle 80% of its filled states, over all its element's atoms, and its marks are the means around their 10% and 90% points. Its count includes its share of the bonds, so a formally empty shell has one too.", "Energies are from the valence-band top, and states are counted down to −17 eV. A shell may have gaps between its marks, so its centre is a mean and needn't be a level. Weight in a distant band can pull a mark far out, and the centre too.", "The shares of the highest filled and the lowest empty state are means over any states that are degenerate with them. Those within 0.3 eV can differ, since a flatter band nearby can outweigh that state.", "These states are calculated without spin–orbit coupling, which would split Bi 6p and In 5p, and could mix or swap the make-up of the band edges.", "The remaining notes are on the crystal's structure and ground state.", "The ground state's two gaps alone don't show whether spin–orbit coupling has inverted the bands.", "Without spin–orbit coupling, the gap in r²SCAN+rVV10 of a compound of Pb, Bi or Po can be far wider than the real one, as it is in PbTe and Bi₂Te₃.", "With spin–orbit coupling a gap in r²SCAN+rVV10 is usually too narrow, unless the bands are inverted, so it needn't be nearer the real one than the gap without."], "caution": "Some of these results are doubtful; see the notes after them.", "values": {"filled_shells": {"K 3p": {"electrons_per_atom": 6.0, "centre_eV": -14.79, "lower_mark_eV": -14.9, "upper_mark_eV": -14.6}, "In 5s": {"electrons_per_atom": 1.2, "centre_eV": -4.91, "lower_mark_eV": -8.8, "upper_mark_eV": -4.5}, "In 5p": {"electrons_per_atom": 1.9, "centre_eV": null, "lower_mark_eV": null, "upper_mark_eV": -0.8}, "Bi 6s": {"electrons_per_atom": 1.7, "centre_eV": -9.84, "lower_mark_eV": -10.3, "upper_mark_eV": -7.6}, "Bi 6p": {"electrons_per_atom": 4.1, "centre_eV": -0.94, "lower_mark_eV": -3.4, "upper_mark_eV": -0.1}}, "shares_within_0.3_eV_of_the_valence_band_top_percent": {"Bi 6p": 92, "In 5p": 1, "the rest": 7}, "shares_within_0.3_eV_of_the_conduction_band_bottom_percent": {"Bi 6p": 24, "Bi 6s": 18, "In 5s": 4, "the rest": 55}, "shares_of_the_highest_filled_state_percent": {"Bi 6p": 96, "the rest": 4}, "shares_of_the_lowest_empty_state_percent": {"Bi 6s": 21, "Bi 6p": 11, "In 5s": 3, "the rest": 64}}, "structure": {"cell": {"a": 8.377, "b": 15.568, "c": 7.525}, "sites": [["K", "4a", 0, 0, 0.25], ["K", "8j", 0.2019, 0.3268, 0], ["In", "4b", 0.5, 0, 0.25], ["Bi", "8j", 0.2005, 0.6036, 0]], "relaxed_in": "r²SCAN+rVV10", "starting_structure": "a calculated one from the Open Quantum Materials Database"}, "ground_state": {"method": "r²SCAN+rVV10", "program": "our DFT code", "energy_above_hull_meV_per_atom": 8, "magnetic_order": "none"}, "notes_on_the_results": {"notes": ["Part of In 5p lies far down, among the s bands, which pull its lower mark down to −9.8 eV, and can pull its centre too, which comes out at −2.98 eV, so neither is given as a value.", "The highest energy at which K 3p holds most of the states is −14.52 eV, and the next band begins 4.00 eV above that.", "At the conduction-band bottom the band is so light that few k-points lie near it, so the shares within 0.3 eV of it may be off by 10 points.", "The rest of the states lies in shells that aren't named, such as most elements' outer s, or in no orbital, as between the atoms. At the conduction-band bottom it is so large that the named shells are a poor description. Most metals' empty p shells aren't projected on, so their neighbours' counts and shares take in part of that weight."]}, "run_times": {"this_property": ["Our DFT code, r²SCAN+rVV10 single point with density of states (12 atoms, 5×5×5 k-mesh, 8×8×8 k-mesh for the density of states): 20 s on 16 vCPUs (AMD EPYC)."]}}